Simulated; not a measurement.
{"formula": "YRh2Sb", "space_group": "P2_1/m", "property": "Bader charges", "method": {"name": "r²SCAN, with Bader's analysis of the density", "program": "our DFT code", "known_error": "In our tests on over 100 crystals, our DFT code's and VASP's mean charges of an element differed by 0.01 e in the median, and by about 0.3 e at most, in perchlorates, where our DFT code's match a calculation with all the electrons."}, "notes": ["Sites are numbered by element in the order of the structure's list, and are given only where an element's atoms differ by 0.05 e or more.", "A Bader charge is not an oxidation state: in a salt it's usually smaller, and in an alloy it also counts how the atoms share the space.", "Our own script averages the atoms' charges, and gives any maximum of the density on a bond between two like atoms of a non-metal or metalloid to those atoms.", "Electrons between the atoms, as in an electride, count as an atom's unless the density has a maximum there.", "The values leave out spin–orbit coupling."], "structure": {"cell": {"a": 5.236, "b": 4.585, "c": 6.366, "beta": 97.71}, "sites": [["Y", "2e", 0.1833, 0.25, 0.2189], ["Rh", "2e", 0.6623, 0.25, 0.0514], ["Rh", "2e", 0.686, 0.25, 0.5007], ["Sb", "2e", 0.2774, 0.25, 0.7218]], "relaxed_in": "r²SCAN", "starting_structure": "a calculated one from the Alexandria database"}, "values": {"mean_charges_e": {"Y": 1.7, "Rh": -0.84, "Sb": -0.02}, "charges_of_unlike_sites_e": {"Rh1": -0.92, "Rh2": -0.76}, "mean_basin_volumes_Å3": {"Y": 14.4, "Rh": 19.9, "Sb": 21.5}}, "ground_state": {"method": "r²SCAN", "program": "our DFT code", "energy_above_hull_meV_per_atom": 74, "magnetic_order": "none"}, "run_times": {"this_property": ["Our DFT code, r²SCAN single point with Bader charges (8 atoms, 588 k-points): 20 s on 16 vCPUs (Intel Xeon)."]}}